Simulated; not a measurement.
{"formula": "BaS3", "space_group": "P-42_1m", "property": "refractive index and optical absorption", "method": {"name": "r²SCAN+rVV10 by independent particles, moved to HSE06's gap, without excitons, local fields, phonons or spin–orbit coupling", "program": "dft", "known_error": "In our tests on 54 crystals with direct gaps over 1.2 eV, it missed the refractive index measured below the gap by 3% on average, while Abbe numbers were about a quarter too high, and absorption near the edge was often only half the measured."}, "notes": ["Local fields, which are strong in a molecule or a molecular ion, would lower the index most along its bonds, and can halve the birefringence.", "The onsets share the error of HSE06's gap. In our tests on 150 semiconductors to which it gave 1 to 4 eV, HSE06 missed the measured gap by 0.3 eV on average, and was up to about 1 eV too narrow in ionic ones.", "The remaining notes are on the crystal's structure and ground state.", "The gap in r²SCAN+rVV10 is typically 20 to 30% too narrow, by our tests."], "caution": "The crystal's structure or ground state is in some doubt; see the notes after the results.", "values": {"refractive_index_at_long_wavelengths": 2.39, "electronic_permittivity": 5.71, "refractive_index_at_589_nm": 2.53, "refractive_index_at_589_nm_by_polarisation": {"across c": 2.59, "along c": 2.41}, "birefringence_at_long_wavelengths": 0.137, "birefringence_at_589_nm": 0.181, "abbe_number": null, "onset_of_direct_absorption_at_1_per_μm_eV": 2.61, "onset_above_band_gap_eV": 0.14, "onset_of_direct_absorption_at_10_per_μm_eV": 3.64, "direct_absorption_at_589_nm_per_μm": 0, "efficiency_of_an_ideal_solar_cell_0.5_μm_thick_by_direct_absorption_percent": 9.6}, "structure": {"cell": {"a": 6.874, "c": 4.16}, "sites": [["Ba", "2a", 0, 0, 0], ["S", "2c", 0, 0.5, 0.207], ["S", "4e", 0.1798, 0.6798, 0.4774]], "relaxed_in": "r²SCAN+rVV10", "starting_structure": "a calculated one from the Materials Project"}, "measured": ["The measured optical gap is 2.6 ± 0.1 eV, at room temperature, from a Tauc plot of transmittance, on a polycrystalline film, taken here to be of the form with space group P-42_1m (Jamshaid et al., Materials Advances, 2026).", "A measured optical gap includes the effect of vibrations, which usually narrow it, by as much as 1 eV in the widest gaps. The exciton's binding lowers it too, and only some calculations include that. It can lie above a calculated one where the gap is indirect or forbidden, or where it is read from a Tauc plot, which depends on the kind of transition that is assumed."], "ground_state": {"method": "r²SCAN+rVV10", "program": "dft", "energy_above_hull_meV_per_atom": 0, "magnetic_order": "none"}, "notes_on_the_results": {"notes": ["Every transition is moved up by 0.71 eV, which makes the least direct gap 2.47 eV, as in HSE06. That is also its band gap.", "The transition across r²SCAN+rVV10's least direct gap, at Γ, is weak: its Kane energy 2|p|²/m is 0.72 eV, as a mean over polarisations (1.1 across c and 0.00 along c). That is summed over the 2 transitions within about 0.03 eV of the lowest. The first transition at that point whose mean Kane energy is 1 eV or more lies 1.54 eV higher.", "Some polarisation reaches 1 per μm at 2.51 eV, and at 3.20 eV all of them do, a spread of 0.69 eV. By axis, it is first reached at 2.51 eV across c and 3.20 eV along c.", "Up to 9 eV, the mean ε₂, smoothed, has peaks of 7.1 at 5.0 eV, 9.0 at 5.8 eV, 7.2 at 7.2 eV and 7.4 at 8.2 eV.", "The mean index rises by 0.1353 from 656 to 486 nm, for an Abbe number of 11.3, which doesn't count, since the crystal absorbs at or near those wavelengths.", "Sunlight (AM1.5G) offers 6.6 mA/cm² above the band gap of 2.47 eV, of which a film 500 nm thick on a mirror, with no reflection at its front, absorbs 4.8. With only the radiative loss of a perfect absorber with that gap, a film's efficiency would be 9.6%.", "The remaining notes are on the crystal's structure and ground state.", "Learned potentials relaxed some other structures of this formula and put them higher, and DFT didn't calculate them, so one may still be lower."]}, "run_times": {"this_property": ["HSE06 single point with band energies (8 atoms, 54 k-points, bands at 1 k-point): 17 s on 16 vCPUs (AMD EPYC).", "r²SCAN+rVV10 single point with independent-particle optics, 2 runs (8 atoms, 80 k-points): 8 s (1 k-point for the optics, 25 empty bands) and 3.6 min (47 empty bands) on 4 vCPUs.", "Together these used 19 vCPU-minutes."]}}